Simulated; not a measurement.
{"material": "amorphous Ta₀.₇Zr₀.₃O₂.₃₅ on Si", "family": "amorphous insulators on silicon, germanium and other cubic channels", "design": {"channel": "Si", "host": "Ta", "guest": "Zr", "share": 0.3, "nitrogen": 0}, "what": "one cell of amorphous Ta₀.₇Zr₀.₃O₂.₃₅", "formula": "Ta20Zr9O68", "method": "Quenched from the melt with the learned potential PET-MAD, which also gave the vibrations, and relaxed with its cell in r²SCAN (our DFT code). The gap with vibrations is from one snapshot, so its difference from the gap at rest is noisy. A gap is at Γ. It passes over one filled level for every 20 anions, and up to as many empty ones that are spread over fewer than ten atoms. The optical permittivity is from r²SCAN in VASP.", "check_against_measurements": {"summary": "This method failed its check, against internal photoemission from one group on 12 channels and photoemission from seven groups on silicon. Between channels, a change in the insulator's conduction edge over the channel's valence edge was 0.68 eV off (root mean square), where 0.5 was allowed and predicting no change gives 0.70. A change of insulator was 0.69 eV off for electrons, against 0.64, and 0.87 for holes, against 0.92. Without silica, both were about twice as far off as predicting no change. Against internal photoemission, the conduction edges of insulators other than silica lay 0.5 eV too low on silicon, on average, and 0.5 eV too high on germanium. Barriers for holes were 0.7 eV too high on average, and Al₂O₃'s and HfO₂'s on silicon 0.9 to 2.3 eV too high. Nine of the alloy channels weren't compared, SiGe among them. The channel's gap, which the barrier for electrons subtracts, is unchecked, as are the density, the permittivity and the bonds.", "properties": {}}, "caveats": ["By our own rule, a cell is partly crystallised if its cations' strongest Bragg peak is over half a perfect crystal's. Glassy ones have 0.15 to 0.4 of it, and some lie between.", "The hybrid's gaps of these glasses can miss those of real films by about 2 eV either way. Silica's is 9.9 eV against a measured 8.9 (Afanas'ev and Stesmans, 2000)."], "quench_ps": 13.8, "partly_crystallised": false, "density_g_cm3": 6.745, "optical_permittivity_zz": 4.16, "gap_ev": {"r2scan": 3.953, "hse06": 4.989, "dielectric_dependent_pbe0": 5.67, "dielectric_dependent_pbe0_with_vibrations": 5.698}, "cations": {"Ta": {"anions_around": 5.6, "median_bond_angstrom": 1.963}, "Zr": {"anions_around": 6.444, "median_bond_angstrom": 2.13}}, "largest_force_left_ev_angstrom": 0.054, "structure_from_learned_potential": {"lattice_angstrom": [[11.089, 0.0, 0.0], [0.0, 11.089, 0.0], [0.0, 0.0, 11.089]], "sites_fractional": [["Ta", 0.2779, 0.4399, 0.9906], ["O", 0.8059, 0.0621, 0.835], ["Ta", 0.3484, 0.5737, 0.4536], ["O", 0.1936, 0.5787, 0.0667], ["O", 0.0741, 0.3284, 0.5409], ["O", 0.5572, 0.9595, 0.1029], ["Ta", 0.5125, 0.0861, 0.2071], ["Ta", 0.6413, 0.6383, 0.13], ["Ta", 0.2055, 0.8888, 0.9539], ["Ta", 0.7811, 0.6433, 0.8898], ["Ta", 0.7197, 0.7452, 0.3981], ["Zr", 0.8917, 0.3085, 0.5158], ["Zr", 0.8024, 0.4424, 0.2747], ["O", 0.9373, 0.0183, 0.291], ["O", 0.5189, 0.9392, 0.5735], ["O", 0.403, 0.3969, 0.099], ["O", 0.9364, 0.6424, 0.9801], ["O", 0.6443, 0.7018, 0.5369], ["Ta", 0.1235, 0.8148, 0.6522], ["O", 0.7458, 0.3606, 0.6386], ["O", 0.5925, 0.8998, 0.8535], ["O", 0.277, 0.878, 0.6217], ["O", 0.5263, 0.4253, 0.685], ["O", 0.6251, 0.4786, 0.2157], ["O", 0.9126, 0.2287, 0.6962], ["O", 0.0298, 0.6761, 0.2717], ["Ta", 0.1967, 0.2228, 0.5014], ["O", 0.9582, 0.4717, 0.1483], ["O", 0.9267, 0.2737, 0.9261], ["Zr", 0.8817, 0.0502, 0.6544], ["O", 0.1794, 0.5648, 0.4324], ["O", 0.3229, 0.8314, 0.0627], ["O", 0.6788, 0.3028, 0.9005], ["O", 0.0594, 0.6621, 0.6159], ["O", 0.7119, 0.9109, 0.3904], ["Ta", 0.0493, 0.6574, 0.1042], ["O", 0.6254, 0.6224, 0.7954], ["O", 0.5556, 0.1751, 0.0519], ["O", 0.7998, 0.7649, 0.7792], ["O", 0.6835, 0.5187, 0.0051], ["Zr", 0.9289, 0.0917, 0.9654], ["O", 0.3044, 0.3307, 0.4249], ["O", 0.16, 0.1794, 0.3329], ["O", 0.3385, 0.5508, 0.6233], ["Ta", 0.8379, 0.1428, 0.2339], ["O", 0.4857, 0.6623, 0.0734], ["O", 0.683, 0.114, 0.3001], ["Ta", 0.8073, 0.335, 0.8031], ["O", 0.3283, 0.8712, 0.3084], ["O", 0.3652, 0.5401, 0.8842], ["O", 0.5211, 0.1315, 0.8089], ["O", 0.7223, 0.3849, 0.4262], ["O", 0.4952, 0.0169, 0.374], ["O", 0.3041, 0.0164, 0.88], ["O", 0.4535, 0.7393, 0.7163], ["O", 0.9016, 0.2743, 0.3317], ["O", 0.323, 0.2901, 0.8981], ["Ta", 0.3748, 0.9094, 0.4776], ["O", 0.082, 0.0101, 0.9483], ["O", 0.5702, 0.7463, 0.2694], ["O", 0.1767, 0.7883, 0.8243], ["O", 0.2855, 0.1915, 0.6556], ["Ta", 0.6425, 0.0435, 0.482], ["O", 0.774, 0.6353, 0.2643], ["Zr", 0.6334, 0.0411, 0.9432], ["Zr", 0.5986, 0.3515, 0.0795], ["O", 0.1848, 0.3386, 0.1307], ["O", 0.7286, 0.7421, 0.0264], ["Ta", 0.021, 0.6367, 0.4436], ["O", 0.5025, 0.2612, 0.2519], ["O", 0.3455, 0.6189, 0.2714], ["Ta", 0.3593, 0.1566, 0.8047], ["O", 0.7947, 0.1394, 0.5089], ["Ta", 0.4035, 0.7562, 0.201], ["O", 0.0076, 0.9262, 0.6962], ["Ta", 0.5903, 0.3655, 0.5388], ["O", 0.1144, 0.4056, 0.9286], ["O", 0.5596, 0.2008, 0.5277], ["Ta", 0.0267, 0.3454, 0.0612], ["O", 0.267, 0.0441, 0.4681], ["O", 0.345, 0.1045, 0.1879], ["O", 0.7907, 0.0597, 0.0771], ["O", 0.9888, 0.1865, 0.1213], ["O", 0.764, 0.3023, 0.1533], ["O", 0.8769, 0.7379, 0.4577], ["Zr", 0.626, 0.8082, 0.7056], ["O", 0.85, 0.4932, 0.818], ["O", 0.0994, 0.8376, 0.4693], ["O", 0.3953, 0.7321, 0.4755], ["Zr", 0.0938, 0.0012, 0.3833], ["Zr", 0.3186, 0.2737, 0.2467], ["Ta", 0.4581, 0.5771, 0.7479], ["O", 0.0912, 0.8153, 0.0718], ["O", 0.035, 0.0938, 0.5213], ["O", 0.4923, 0.4731, 0.4474], ["O", 0.7276, 0.9586, 0.6208], ["O", 0.9275, 0.495, 0.4311]]}, "structure_after_r2scan": {"lattice_angstrom": [[11.175, -0.052, 0.006], [-0.052, 10.879, 0.05], [0.006, 0.05, 11.194]], "sites_fractional": [["Ta", 0.2766, 0.444, 0.9898], ["O", 0.8146, 0.0818, 0.8258], ["Ta", 0.3517, 0.5733, 0.4449], ["O", 0.1913, 0.5834, 0.0655], ["O", 0.0776, 0.3341, 0.5315], ["O", 0.5157, 0.9171, 0.1588], ["Ta", 0.5084, 0.0785, 0.216], ["Ta", 0.6349, 0.6327, 0.1386], ["Ta", 0.2014, 0.889, 0.947], ["Ta", 0.7733, 0.6414, 0.8962], ["Ta", 0.7146, 0.737, 0.4024], ["Zr", 0.8957, 0.3128, 0.5094], ["Zr", 0.8059, 0.4394, 0.2716], ["O", 0.9391, 0.0136, 0.2904], ["O", 0.5195, 0.9409, 0.5785], ["O", 0.4045, 0.3932, 0.0929], ["O", 0.929, 0.638, 0.9851], ["O", 0.6496, 0.6979, 0.5475], ["Ta", 0.1187, 0.8078, 0.6532], ["O", 0.7523, 0.3605, 0.6393], ["O", 0.6028, 0.9171, 0.8552], ["O", 0.272, 0.8713, 0.6219], ["O", 0.5326, 0.4286, 0.687], ["O", 0.6258, 0.4676, 0.2176], ["O", 0.9246, 0.2351, 0.6886], ["O", 0.0339, 0.6821, 0.2679], ["Ta", 0.1993, 0.2293, 0.4962], ["O", 0.9621, 0.4692, 0.1491], ["O", 0.9315, 0.272, 0.9257], ["Zr", 0.8889, 0.054, 0.6471], ["O", 0.1821, 0.5722, 0.4345], ["O", 0.3089, 0.8325, 0.0654], ["O", 0.6839, 0.2839, 0.898], ["O", 0.0506, 0.6552, 0.6145], ["O", 0.7064, 0.906, 0.3991], ["Ta", 0.0458, 0.66, 0.1023], ["O", 0.6219, 0.6259, 0.8017], ["O", 0.566, 0.1482, 0.0586], ["O", 0.7989, 0.7675, 0.7888], ["O", 0.6721, 0.5096, 0.0083], ["Zr", 0.9328, 0.0861, 0.9662], ["O", 0.3059, 0.3427, 0.4178], ["O", 0.1662, 0.181, 0.3301], ["O", 0.342, 0.5505, 0.6211], ["Ta", 0.8363, 0.135, 0.2305], ["O", 0.4813, 0.6649, 0.0821], ["O", 0.6831, 0.1076, 0.2988], ["Ta", 0.8142, 0.3271, 0.8004], ["O", 0.3202, 0.8727, 0.318], ["O", 0.3611, 0.5432, 0.8807], ["O", 0.5139, 0.1486, 0.7924], ["O", 0.7281, 0.3901, 0.4272], ["O", 0.4916, 0.0252, 0.3847], ["O", 0.3087, 0.0111, 0.8707], ["O", 0.4553, 0.7463, 0.72], ["O", 0.9003, 0.2695, 0.3274], ["O", 0.3164, 0.2881, 0.8998], ["Ta", 0.3738, 0.9092, 0.4841], ["O", 0.0896, 0.02, 0.9329], ["O", 0.5744, 0.7278, 0.2823], ["O", 0.1704, 0.7824, 0.823], ["O", 0.2796, 0.2016, 0.6528], ["Ta", 0.6433, 0.0442, 0.4865], ["O", 0.7758, 0.6295, 0.2627], ["Zr", 0.6418, 0.0782, 0.9072], ["Zr", 0.5992, 0.3432, 0.0834], ["O", 0.1862, 0.3389, 0.129], ["O", 0.7217, 0.7368, 0.0321], ["Ta", 0.0235, 0.6411, 0.4395], ["O", 0.5038, 0.261, 0.249], ["O", 0.3545, 0.6266, 0.2783], ["Ta", 0.3512, 0.1612, 0.7988], ["O", 0.7969, 0.1414, 0.5067], ["Ta", 0.4065, 0.7773, 0.1971], ["O", 0.0063, 0.9239, 0.6942], ["Ta", 0.5978, 0.3713, 0.542], ["O", 0.1161, 0.4073, 0.9283], ["O", 0.5648, 0.2046, 0.5297], ["Ta", 0.0293, 0.3436, 0.0604], ["O", 0.2633, 0.0466, 0.4746], ["O", 0.3451, 0.1058, 0.1887], ["O", 0.7935, 0.0539, 0.0738], ["O", 0.991, 0.1801, 0.1183], ["O", 0.7662, 0.2965, 0.1492], ["O", 0.875, 0.7338, 0.4517], ["Zr", 0.6278, 0.8107, 0.7113], ["O", 0.8438, 0.4886, 0.8254], ["O", 0.0947, 0.8342, 0.4703], ["O", 0.4015, 0.7337, 0.4803], ["Zr", 0.097, 0.0002, 0.3811], ["Zr", 0.3217, 0.2791, 0.2428], ["Ta", 0.454, 0.5789, 0.7441], ["O", 0.0784, 0.8226, 0.06], ["O", 0.0342, 0.0964, 0.5147], ["O", 0.4991, 0.4756, 0.4499], ["O", 0.7283, 0.9652, 0.6272], ["O", 0.9337, 0.4932, 0.4222]]}, "run_times": ["r²SCAN and HSE06 on the channel's crystal in our DFT code (8 atoms): 26 s on 16 vCPUs (Intel Xeon).", "melt, quench and vibrations of the glass with PET-MAD, 6 runs (97 atoms): 1,960 to 2,048 s each on 4 vCPUs (AMD EPYC).", "r²SCAN relaxation of the glass in our DFT code, 6 runs (97 atoms): 258 to 1,275 s each on 16 vCPUs (AMD EPYC, Intel Xeon).", "levels of the glass in our DFT code, once with HSE06 and twice with dielectric-dependent PBE0, 6 runs (97 atoms): 197 to 772 s each on 16 vCPUs (AMD EPYC, Intel Xeon).", "melt and quench of the insulator on the channel with PET-MAD, 10 runs (218 atoms): 701 to 1,344 s each on 16 vCPUs (AMD EPYC, Intel Xeon).", "r²SCAN relaxation of the stack in our DFT code, 10 runs (218 atoms): 162 to 527 s each on 16 vCPUs (AMD EPYC, Intel Xeon)."]}